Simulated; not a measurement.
{"formula": "Hf5Ir2In4", "space_group": "Pbam", "property": "electric field gradients and quadrupole couplings", "method": {"name": "r²SCAN", "program": "dft", "known_error": "These runs use's own PAW data, which differ from the ground state's."}, "notes": ["The gradients are for atoms at rest. Vzz is the tensor's principal value of largest size. A coupling is the size of eQVzz/h, for the isotope's tabulated quadrupole moment Q (Stone, IAEA, INDC(NDS)-0833, 2021). A site's number counts its element's sites in the structure's order.", "Spin–orbit coupling is left out, which can move the gradients at and beside Hf, Ir and In. In our tests it moved some heavy elements' by next to nothing, and Bi's in Bi₂Se₃ by over half."], "structure": {"cell": {"a": 7.605, "b": 17.437, "c": 3.358}, "sites": [["Hf", "2a", 0, 0, 0], ["Hf", "4g", 0.1404, 0.4197, 0], ["Hf", "4g", 0.2359, 0.7232, 0], ["Ir", "4h", 0.0531, 0.3071, 0.5], ["In", "4h", 0.0562, 0.8519, 0.5], ["In", "4h", 0.1979, 0.5663, 0.5]], "relaxed_in": "r²SCAN", "starting_structure": "a guess, made by putting other elements into another crystal's structure, and relaxing or resizing it with learned potentials"}, "values": {"sites": {"Hf1": {"Vzz_1e21_V_per_m2": 17.4, "asymmetry": 0.39, "isotope": "177Hf", "quadrupole_coupling_size_MHz": 1419, "highest_NQR_line_MHz": 299}, "Hf2": {"Vzz_1e21_V_per_m2": -13.1, "asymmetry": 0.69, "isotope": "177Hf", "quadrupole_coupling_size_MHz": 1069, "highest_NQR_line_MHz": 218}, "Hf3": {"Vzz_1e21_V_per_m2": 34.6, "asymmetry": 0.24, "isotope": "177Hf", "quadrupole_coupling_size_MHz": 2819, "highest_NQR_line_MHz": 601}, "Ir": {"Vzz_1e21_V_per_m2": 26.2, "asymmetry": 0.31, "Vzz_axis": "along c", "isotope": "191Ir", "quadrupole_coupling_size_MHz": 517, "highest_NQR_line_MHz": 263}, "In1": {"Vzz_1e21_V_per_m2": -10.6, "asymmetry": 0.43, "isotope": "115In", "quadrupole_coupling_size_MHz": 198, "highest_NQR_line_MHz": 32.6}, "In2": {"Vzz_1e21_V_per_m2": -10.3, "asymmetry": 0.16, "isotope": "115In", "quadrupole_coupling_size_MHz": 193, "highest_NQR_line_MHz": 32.1}}}, "ground_state": {"method": "r²SCAN", "program": "dft", "energy_above_hull_meV_per_atom": 0, "magnetic_order": "none"}, "notes_on_the_results": {"notes": ["By Löwdin's projections in the DFT code, Ir's d orbitals hold 7.98 electrons, and dxy + dx²−y² − (dxz + dyz)/2 − dz² is −0.02, with z along the axis of Vzz. These counts move charge from anions to cations, so they compare only between sites with like neighbours, and to about 0.03 electron. A positive imbalance makes Vzz more positive, but uneven p orbitals, which aren't counted, often outweigh it.", "The gradient at Ir is less sure than the known error says.", "At Hf1, Hf2, Hf3, In1 and In2, a coarser mesh of k-points may change the gradient by up to a quarter, or by 0.04 × 10²¹ V/m² where it is small."]}, "run_times": {"this_property": ["r²SCAN single point with electric field gradients (22 atoms, 420 k-points): 2.0 min on 16 vCPUs (Intel Xeon).", "r²SCAN single point with electric field gradients on a coarser k-mesh as a check (22 atoms, 200 k-points): 2.7 min on 4 vCPUs (Intel Xeon).", "r²SCAN single point (22 atoms, 200 k-points): 67 s on 16 vCPUs (Intel Xeon).", "Together these used 61 vCPU-minutes."]}}